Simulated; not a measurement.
{"material": "A free film of rutile (P4₂/mnm) GeO2 with (101) faces, 6 layers of cations thick, in a 2×1 cell, at its crystal's own lattice, with 2 × (HF taken up) on each face of the cell", "series": ["A free film of a compound in the phase rutile (P4₂/mnm) with (101) faces, 6 layers of cations thick, in a 2×1 cell, at its crystal's own lattice, with 2 × (HF taken up) on each face of the cell. What changes is the compound.", "A free film of rutile (P4₂/mnm) GeO2 with (101) faces, 6 layers of cations thick, in a 2×1 cell, at its crystal's own lattice, with both faces ended alike. What changes is the ending.", "A free film of rutile (P4₂/mnm) GeO2 with (101) faces, 6 layers of cations thick, in a 2×1 cell, at its crystal's own lattice, with n × (HF taken up) on each face of the cell. What changes is the number n."], "method": "Plane-wave PAW DFT in VASP 6.6.1, with static nuclei and a 600 eV cutoff, on a neutral periodic film of Ge24O48H4F4 with 14 Å of vacuum and a dipole correction. It was cut from the crystal's r²SCAN+rVV10 structure (indexed on a cell of 4.404, 4.404 and 2.875 Å at 90.0°, 90.0° and 90.0°), with a face of 8.808 × 5.259 Å at 90.0°. Energies are on a 1×3 k-mesh that is shifted off Γ. Levels are on a 2×4 one with Γ, which can miss a band's edge, and so are HSE06's energies, as differences from r²SCAN+rVV10's. One-shot HSE06 is HSE06's energy and levels on r²SCAN+rVV10's orbitals, without self-consistency. There is no vibrational energy, substrate or electrode. The learned potential PET-MAD, with an electrostatic term of ours, relaxed 660 arrangements of a face on 2 cuts of the crystal, with the inside held, and then 64 whole films. It also relaxed 3 starts made from the forms that like films take at another thickness or strain, in a smaller cell or in a like compound. With steps from PET-MAD, r²SCAN+rVV10 relaxed 3 structures, and this is the lowest that keeps the phase. The others ended +0.08 and +0.16 eV from it. No larger cell was searched, and no other phase unless this film or a like one fell into it. Its cations were cut only as they can be in the face's smallest cell. Every atom was free, with no symmetry. The other functionals' values are single points on that structure and on its crystal's. By our own marks, a film keeps its phase if at most a twentieth of its middle layers' bonds break, as few are new, and as vectors they lie within 0.35 Å of the crystal's on average. A bond that moves by over 1.2 Å counts as broken.", "known_errors": ["We have no measured energy for this sort of ending.", "The crystals' ionisation energies in HSE06, one-shot or self-consistent, against 9 from photoemission on oxides and GaN: 7% off on average (our mark is 10%), and 3 are too large in size; the changes between them are 71% off (mark 50%), and 24 of 27 go the right way. This missed our marks.", "A search with twice the effort, from another seed, found a lower form, by over 0.02 J/m², in 3 of 34 films with an ending or moved ions that keep their phase. The largest gain was 0.09 J/m², or 8% of their mean surface energy.", "The records give the forms so found, but a film with no such start may have missed as much.", "With hydrogen on the faces, the levels depend on which of several nearly tied arrangements is lowest. In 33 of our first 94 watered films with several forms, those within 0.1 eV of each other differed by over 0.5 eV in the vacuum's step, and by up to 1.9 eV, or 30% of an ionisation energy.", "In PBEsol, Quantum ESPRESSO's energies for each area differ from VASP's by 1.1% on average, in 82 of our bare films.", "On average over the 15 of our bare GeO2 films that had both, one-shot HSE06 differs from self-consistent HSE06 by 0.5% in the energy for each area, +0.01 eV (+0.1%) in the ionisation energy and -0.02 eV (-0.6%) in the gap."], "thickness_at_the_crystal's_density_nm": 1.44, "r²SCAN+rVV10_phase": "Of the 72 bonds that its middle has as cut, it has broken 0, and it has made 0 new. As vectors they lie 0.03 Å from the crystal's. The coordination there is 6.0. So it keeps its phase.", "energies": {"about": "The film's energy over that of its crystal and the gases, for the area of its two faces, so it's their mean. The cell takes up 4 HF, as free molecules at 0 K.", "surface_energy_J_per_m2": {"r²SCAN+rVV10": 0.586, "r²SCAN": 0.415, "PBEsol": 0.355, "LDA": 0.371, "one-shot HSE06": 0.43, "spread_as_percent_of_the_main_value": 39}, "the_compound's_usual_phase": "rutile (P4₂/mnm)", "the_film's_energy_over_that_phase's_crystal_and_the_gases_meV_per_cation": {"r²SCAN+rVV10": 141.2, "r²SCAN": 99.9, "PBEsol": 85.4, "LDA": 89.3, "one-shot HSE06": 103.7}, "coverage": "4.32 × (HF taken up) per nm²", "energy_of_the_change_from_the_bare_film_eV": {"for": "each (HF taken up)", "r²SCAN+rVV10": -2.137, "r²SCAN": -1.99, "PBEsol": -1.811, "LDA": -2.274, "one-shot HSE06": -1.694, "methods_agree_on_the_sign": "yes"}}, "r²SCAN+rVV10_stress": {"about": "The film's stress beyond its crystal's, as the mean of its two faces. It's positive where a face would shrink, and x is along the cell's first axis.", "surface_stress_N_per_m": {"xx": 1.53, "yy": 2.19, "xy": 0.0}}, "levels_eV": {"the_top's_vacuum_over_the_bottom's": {"r²SCAN+rVV10": 0.0, "r²SCAN": 0.0, "PBEsol": 0.0, "LDA": 0.0}, "about_the_edges": "Against the vacuum beside each face. The film's own edges are its last filled and first empty levels, wherever in the film they lie. The crystal's edges are those of the bulk, placed by the mean potential at the middle layers' cations, so they leave out surface states and confinement.", "the_film's_own_edges": {"r²SCAN+rVV10": {"top": {"ionisation_energy": 8.16, "electron_affinity": 5.75}, "bottom": {"ionisation_energy": 8.15, "electron_affinity": 5.75}, "gap": 2.4}, "one-shot HSE06": {"top": {"ionisation_energy": 9.06, "electron_affinity": 5.44}, "bottom": {"ionisation_energy": 9.06, "electron_affinity": 5.44}, "gap": 3.62}}, "the_crystal's_edges": {"r²SCAN+rVV10": {"top": {"ionisation_energy": 8.14, "electron_affinity": 5.68}, "bottom": {"ionisation_energy": 8.14, "electron_affinity": 5.68}, "gap": 2.46}, "one-shot HSE06": {"top": {"ionisation_energy": 9.04, "electron_affinity": 5.36}, "bottom": {"ionisation_energy": 9.04, "electron_affinity": 5.36}, "gap": 3.68}}, "change_in_the_crystal's_ionisation_energy_from_the_bare_film_as_the_faces'_mean": {"r²SCAN+rVV10": 0.39, "one-shot HSE06": 0.39, "methods_agree_on_the_sign": "yes"}}, "r²SCAN+rVV10_structure": {"about": "Coordinations are Hoppe's effective ones, with their weighted bond lengths. An anion's charge is Bader's, with its hydrogens'. A face's anions are those down to 1.2 Å under its outer layer of cations.", "space_group_within_0.05_A": "P-1", "its_cut_leaves_two_like_faces": true, "the_crystal": {"coordination": 6.0, "bond_A": 1.887, "bader_charge_e": 2.59, "anions": ["8 O on 3 cations at 1.89 Å, -1.30 e"]}, "layers_of_cations_from_the_top": {"coordination": [5.2, 6.0, 6.0, 6.0, 6.0, 5.2], "bond_A": [1.863, 1.887, 1.888, 1.888, 1.887, 1.863], "bader_charge_e": [2.55, 2.59, 2.59, 2.59, 2.59, 2.55]}, "spacings_between_them_A": [2.386, 2.414, 2.403, 2.415, 2.386], "their_changes_from_the_crystal's_percent": [-0.9, 0.3, -0.2, 0.3, -0.9], "each_face's_anions_and_any_foreign_ones_inside": {"top": ["2 F on 1 cation at 1.77 Å, -0.72 e", "2 O on 2 cations at 1.80 Å, -1.23 e", "4 O on 3 cations at 1.93 Å, -1.28 e", "2 OH on 2 cations at 1.93 Å, -0.59 e"], "bottom": ["2 F on 1 cation at 1.77 Å, -0.72 e", "2 O on 2 cations at 1.80 Å, -1.23 e", "4 O on 3 cations at 1.93 Å, -1.28 e", "2 OH on 2 cations at 1.93 Å, -0.59 e"]}, "cell_A": [[8.808, 0.0, 0.0], [0.0, 5.259, 0.0], [0.0, 0.0, 29.2]], "fractional_positions": {"F": "0.8991 0.9759 0.7599; 0.8509 0.4759 0.7599; 0.6489 0.0040 0.2401; 0.6005 0.5040 0.2401", "H": "0.7181 0.8707 0.7500; 0.0318 0.3708 0.7499; 0.4679 0.1090 0.2501; 0.7817 0.6091 0.2500", "O": "0.5882 0.2716 0.7331; 0.1616 0.7716 0.7330; 0.6399 0.7776 0.7324; 0.1100 0.2776 0.7324; 0.3435 0.2140 0.6827; 0.4064 0.7140 0.6827; 0.9018 0.6987 0.6817; 0.8481 0.1987 0.6817; 0.6528 0.4769 0.6493; 0.0971 0.9770 0.6493; 0.5978 0.9797 0.6460; 0.1521 0.4798 0.6459; 0.4036 0.3998 0.5990; 0.3462 0.8998 0.5990; 0.8469 0.9069 0.5982; 0.9031 0.4069 0.5982; 0.5964 0.6764 0.5663; 0.1536 0.1768 0.5663; 0.6552 0.1797 0.5662; 0.0945 0.6801 0.5661; 0.3459 0.6017 0.5165; 0.4032 0.1014 0.5165; 0.9041 0.1044 0.5161; 0.8464 0.6041 0.5161; 0.6534 0.8756 0.4839; 0.5956 0.3754 0.4839; 0.0966 0.3784 0.4836; 0.1539 0.8782 0.4835; 0.4053 0.7998 0.4339; 0.8446 0.3001 0.4338; 0.3462 0.3030 0.4337; 0.9034 0.8034 0.4337; 0.5967 0.0730 0.4018; 0.6529 0.5730 0.4018; 0.1536 0.5801 0.4010; 0.0962 0.0801 0.4010; 0.3477 0.0002 0.3541; 0.9019 0.5002 0.3541; 0.4027 0.5030 0.3507; 0.8470 0.0030 0.3507; 0.6517 0.2812 0.3183; 0.5980 0.7811 0.3183; 0.1563 0.2658 0.3173; 0.0933 0.7658 0.3173; 0.3897 0.2021 0.2676; 0.8599 0.7022 0.2676; 0.3381 0.7082 0.2670; 0.9115 0.2082 0.2670", "Ge": "0.0091 0.9739 0.7094; 0.7406 0.4738 0.7093; 0.5135 0.0169 0.7017; 0.2365 0.5169 0.7017; 0.9939 0.6956 0.6240; 0.7559 0.1956 0.6240; 0.2488 0.1854 0.6237; 0.5011 0.6856 0.6236; 0.5006 0.3884 0.5413; 0.2488 0.8884 0.5413; 0.0009 0.3924 0.5410; 0.7493 0.8925 0.5410; 0.4989 0.0873 0.4590; 0.7505 0.5872 0.4590; 0.2510 0.5915 0.4587; 0.9992 0.0915 0.4587; 0.9987 0.7945 0.3764; 0.2510 0.2946 0.3764; 0.7439 0.2843 0.3760; 0.5059 0.7844 0.3760; 0.2632 0.9629 0.2983; 0.9863 0.4629 0.2983; 0.7590 0.0060 0.2907; 0.4905 0.5059 0.2907"}}, "run_times": ["a crystal's r²SCAN+rVV10 relaxation in VASP, with steps from PET-MAD (6 atoms): 347 s on 16 vCPUs (AMD EPYC).", "a search of the faces with the learned potential PET-MAD, 6 runs (36 to 80 atoms): 97 to 381 s each on 16 vCPUs (AMD EPYC, Intel Xeon).", "a film's r²SCAN+rVV10 relaxation in VASP, with steps from PET-MAD, 3 runs (36 atoms): 451 to 1,092 s each on 16 vCPUs (Intel Xeon).", "a film's r²SCAN+rVV10 relaxation in VASP, with steps from PET-MAD, 3 runs (80 atoms): 983 to 1,513 s each on 32 vCPUs (AMD EPYC, Intel Xeon).", "relaxations with the learned potential PET-MAD, 4 runs (36 to 80 atoms): 29 to 47 s each on 8 vCPUs (AMD EPYC, Intel Xeon).", "a film's single points in VASP, in r²SCAN+rVV10, r²SCAN, PBEsol and the LDA, with Bader's charges by critic2 (80 atoms): 1,653 s on 32 vCPUs (AMD EPYC).", "a film's one-shot HSE06 single point in VASP, after one in r²SCAN+rVV10 (80 atoms): 2,574 s on 32 vCPUs (AMD EPYC).", "a crystal's single points in VASP, in r²SCAN+rVV10, r²SCAN, PBEsol and the LDA, with Bader's charges by critic2, 2 runs (6 to 12 atoms): 152 to 303 s each on 8 vCPUs (AMD EPYC, Intel Xeon).", "a crystal's one-shot HSE06 single point in VASP, after one in r²SCAN+rVV10, 3 runs (6 to 12 atoms): 217 to 763 s each on 16 vCPUs (AMD EPYC, Intel Xeon).", "a crystal's single points in VASP, in r²SCAN+rVV10, r²SCAN, PBEsol and the LDA, with Bader's charges by critic2 (6 atoms): 267 s on 16 vCPUs (AMD EPYC).", "a film's single points in VASP, in r²SCAN+rVV10, r²SCAN, PBEsol and the LDA, with Bader's charges by critic2 (36 atoms): 723 s on 16 vCPUs (Intel Xeon).", "a film's one-shot HSE06 single point in VASP, after one in r²SCAN+rVV10 (36 atoms): 1,632 s on 16 vCPUs (AMD EPYC).", "a molecule's r²SCAN+rVV10 relaxation in VASP, and its single points in the other functionals (2 atoms): 496 s on 16 vCPUs (AMD EPYC)."]}